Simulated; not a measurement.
{"formula": "FrUCl6", "space_group": "R-3m", "property": "magnetic ground state among collinear orders", "method": {"name": "r²SCAN+U (U = 1 eV on uranium)", "program": "dft", "known_error": "On oxides and halides of Ce and uranium we have tested it on only two measured magnets, which are too few to give its error."}, "notes": ["The moments are spins alone, and a site's is that within a sphere whose radius is about 0.4 of its atom's shortest bond.", "The values with spin–orbit coupling rest on a further run, with no atom moved and the spins started along c. All the others leave it out. A small change in an actinide's spin doesn't show that the coupling matters little.", "Nearly all the compounds of Fr from which the hull is built are copies of like elements' compounds, so a missing competing phase is likelier than usual.", "The moments on uranium are the spins alone, without the orbital moment, which opposes the spin and is usually as large or larger. The real moments on uranium, and their order, may be quite different, or they may vanish.", "In our tests on UO₂, CeO₂ and CeF₃, the gap in r²SCAN+U was about 1 to 3 eV too narrow (against the measured gaps in Chen and Kaltsoyannis, J. Phys. Chem. C 126, 11426, 2022; Lukens et al., Chemical Science, 2023; and Itoh et al., Journal of Luminescence, 2009).", "With spin–orbit coupling a gap in r²SCAN+U is usually too narrow, so it needn't be nearer the real one than the gap without."], "caution": "Some of these results are doubtful; see the notes after them.", "values": {"magnetic_order": "antiferromagnetic", "kind_of_order_is_decided_in_this_method": false, "net_moment_μB_per_formula_unit": 0.0, "site_moments_μB": {"U": [1.11, -1.11], "Cl": [0.04, -0.04]}, "with_spin_orbit": {"sizes_of_spin_moments_μB": {"U": 1.02}}, "without_it_on_the_same_k_points": {"sizes_of_spin_moments_μB": {"U": 1.11}}, "list_of_orders": [{"order": "the ground state's order (spins opposed in 2/3 of the U–U pairs at 6.63 Å)", "energy_meV_per_magnetic_atom": -0.3}, {"order": "spins opposed in 1/3 of the U–U pairs at 6.63 Å", "energy_meV_per_magnetic_atom": -0.3}, {"order": "spins opposed in all of the U–U pairs at 6.63 Å", "energy_meV_per_magnetic_atom": -0.1}, {"order": "parallel spins", "energy_meV_per_magnetic_atom": 0}]}, "structure": {"cell": {"a": 10.117, "c": 9.413}, "sites": [["Fr", "3a", 0, 0, 0], ["U", "3b", 0, 0, 0.5], ["Cl", "18h", 0.1169, 0.8831, 0.6584]], "relaxed_in": "r²SCAN+U (U = 1 eV on uranium)", "starting_structure": "a guess, made by putting other elements into another crystal's structure, with its cell estimated from like compounds, by learned potentials and a fit to DFT's volumes"}, "ground_state": {"method": "r²SCAN+U", "program": "dft", "energy_above_hull_meV_per_atom": 0}, "notes_on_the_results": {"notes": ["By their coarse meshes of k-points, the list's energies can be several meV off.", "The lowest orders that were compared lie within 1 meV per magnetic atom of each other, so in this method the crystal would order only below about 10 K, if at all, unless other pairs of spins couple more strongly.", "The magnetic order is undecided, since the lowest states are too close to rank with confidence. One of them has a net moment of 1.0 μB per formula unit, and the values are for another. Spins are opposed in 2/3 of the U–U pairs at 6.63 Å and in 2/3 at 8.57 Å. The spins form alternating (110) layers, 5.1 Å apart. With its spins parallel, the net moment is 1.00 μB per formula unit, which counts the spin outside the spheres too.", "This is the lowest state found from five collinear starts. The list's distances and energies, per U, are from rougher runs with fewer k-points, on the structure relaxed from parallel spins. With the full k-points, and relaxed only where that promised a gain, this state lies 0.3 meV per U below parallel spins. Relaxing this order promised next to no gain, so its structure is the one to which the parallel start relaxed. The gap depends on the order: in r²SCAN+U and on the same k-points, another state, with a net moment of 1.0 μB per formula unit, has a gap that is 0.05 eV narrower. The list leaves out the state without moments, which lies at +924.", "The electrons with a U may settle in several states, and this is the lowest that a search found in this cell."]}}